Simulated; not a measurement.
{"formula": "Tl3AsS4", "space_group": "Pnma", "property": "relaxed structure and ground state", "method": {"name": "vdW-DF3-opt2", "program": "VASP 6.6.1", "in_general": "The crystal is relaxed with density functional theory in VASP, a plane-wave PAW code, using vdW-DF3-opt2, a nonlocal van der Waals functional, with spin. DFT starts from a learned potential's guess (PET-MAD or PET-OMat) where that lies near the starting structure, and from the starting structure too where the guess goes far. A few collinear magnetic orders are tried wherever a moment survives, and the relaxation keeps the starting symmetry unless such an order lowers it. All this is at 0 K, for perfectly ordered crystals, without zero-point energy, spin–orbit coupling or a Hubbard U. VASP gives the energies, forces and stresses, and our own optimiser moves the atoms and the cell, with the stress corrected for the finite cutoff.", "caveats": ["Spin–orbit coupling, which is left out, may narrow this gap. In our tests on 202 insulators with thallium, pooled over methods from PBE and r²SCAN to hybrids and G₀W₀, it took 0.15 eV off the gap in the median, and up to 1.0."]}, "structure": {"cell": {"a": 8.888, "b": 10.805, "c": 9.118}, "sites": [["Tl", "4c", 0.1151, 0.25, 0.1081], ["Tl", "8d", 0.064, 0.5491, 0.3059], ["As", "4c", 0.2202, 0.25, 0.5261], ["S", "4c", 0.1916, 0.25, 0.7675], ["S", "4c", 0.4939, 0.25, 0.0712], ["S", "8d", 0.1531, 0.5837, 0.9653]], "relaxed_in": "vdW-DF3-opt2", "starting_structure": "a measured one from the Crystallography Open Database", "before_relaxation": {"space_group": "Pnma", "cell": {"a": 8.894, "b": 10.855, "c": 9.079}, "sites": [["Tl", "4c", 0.1163, 0.25, 0.1094], ["Tl", "8d", 0.0612, 0.5494, 0.3042], ["As", "4c", 0.2193, 0.25, 0.5256], ["S", "4c", 0.194, 0.25, 0.7662], ["S", "4c", 0.496, 0.25, 0.068], ["S", "8d", 0.1557, 0.5869, 0.9646]]}}, "values": {"volume_Å3_per_atom": 27.36, "density_g_per_cm3": 6.19, "formation_energy_eV_per_atom": -0.313, "band_gap_eV": 1.29, "least_direct_gap_eV": 1.34, "magnetic_order": "none"}, "measured": ["Measured at an unlisted temperature: a = 8.894 Å, b = 10.855 Å and c = 9.079 Å (Wilson et al., American Mineralogist 78, 1096, 1993; COD 9001566). The relaxed volume is 0.1% smaller. In the measured cell, the relaxed fractional coordinates put every atom within 0.05 Å of its measured place."], "notes_on_the_results": {"notes": ["Relaxed Tl₃AsS₄: space group Pnma, 32 atoms in the primitive cell, 27.36 Å³ per atom, 6.19 g/cm³", "Neighbours: Tl1 has 5 S at 3.06 to 3.38 Å and 2 Tl at 3.73 Å [2 more S at 3.85 Å]. Tl2 has 7 S at 3.09 to 3.48 Å and 1 Tl at 3.73 Å. As has 4 S (2 at 2.19, 1 at 2.20 and 1 at 2.22 Å) [AsS₄ tetrahedron]. S1 has 1 As at 2.22 Å and 5 Tl (2 at 3.09, 1 at 3.18 and 2 at 3.21 Å). S2 has 1 As at 2.20 Å and 6 Tl at 3.12 to 3.48 Å. S3 has 1 As at 2.19 Å and 4 Tl at 3.06 to 3.45 Å. The shortest Tl–As distance is 3.67 Å.", "Formation energy: −0.313 eV per atom, from hcp Tl (space group P6_3/mmc), grey As (space group R-3m) and orthorhombic S₈ (space group Fddd).", "Magnetism: no moments survive from a start with parallel spins.", "Band gap (vdW-DF3-opt2): 1.29 eV, indirect, from the zone-boundary point k = (0, 0, 0.5) to a point near k = (0.23, 0, 0). The least direct gap is 1.34 eV, at a point near k = (0, 0, 0.22). Spin–orbit coupling, which is left out, may narrow this gap. In our tests on 202 insulators with thallium, pooled over methods from PBE and r²SCAN to hybrids and G₀W₀, it took 0.15 eV off the gap in the median, and up to 1.0. Here k is in the reciprocal axes of the conventional cell."]}, "run_times": {"this_calculation": ["The learned potential PET-MAD, first guess at the structure, which DFT may not use (32 atoms): 12 s on 4 vCPUs (Intel Xeon).", "VASP, vdW-DF3-opt2 single point (32 atoms, 8 k-points, spin-polarised, light settings): 3.2 min on 32 vCPUs (AMD EPYC).", "The learned potential PET-OMat, finite-difference Hessian to precondition DFT's relaxation, 2 runs (32 atoms): 9 s each on 4 vCPUs.", "VASP, vdW-DF3-opt2 relaxation, 2 runs (32 atoms): 13 min (36 k-points, 3 steps) and 21 min (8 k-points, 5 steps) on 32 vCPUs.", "VASP, vdW-DF3-opt2 single point with band energies (32 atoms, 3×3×3 k-mesh, bands at 113 k-points): 24 min on 32 vCPUs (Intel Xeon).", "Together these used 32 vCPU-hours."]}}